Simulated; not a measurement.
{"formula": "Nb3SIBr3Cl3", "space_group": "P3m1", "property": "one free layer's structure and bands, and the energy to peel it off the crystal", "method": {"name": "r²SCAN+rVV10", "program": "dft", "known_error": "In our tests its exfoliation energies lay within the wide scatter of measurements for three crystals and 35% under the one measurement for a fourth, the gaps of 11 monolayers were on average a fifth narrower than tunnelling spectra give on a substrate (which itself narrows them), and the ionisation energies of three dichalcogenides were within 0.15 eV of the usual values on a substrate, so that with the narrow gaps their affinities came out 0.4 to 0.6 eV too large, while wide-gap BN's ionisation energy was 1.5 eV too small."}, "notes": ["A layer's two faces differ, and the crystal's layers all point one way, so the free layer's energy includes that of the field across it, which the crystal lacks.", "The layer is polar, so its ionisation energies and affinities are for its lower face and then its upper one, by the heights in its structure.", "The layer's values leave out spin–orbit coupling, which can narrow a gap by several tenths of an eV, and move its edges, where they have I states.", "The shortest contact between the crystal's layers is S–Cl.", "The layer was relaxed with about 14 Å of vacuum between its images, keeping its symmetry, and wasn't tested for distortions or unstable vibrations. Its cell is converged to about 0.3% by its stress, with any steps made between relaxations in fixed cells.", "The space group and the ground state are the bulk crystal's, as are the sizes of the errors in the later notes, though their warnings about the method hold for the layer too."], "caution": "Some of these results are doubtful; see the notes after them.", "values": {"exfoliation_energy_meV_per_Å2": 16.5, "exfoliation_energy_meV_per_atom": 66, "layer_band_gap_eV": 1.1, "layer_gap_is_direct": true, "layer_valence_top_at": "M", "layer_conduction_bottom_at": "M", "layer_ionisation_energy_eV": [5.38, 6.2], "layer_electron_affinity_eV": [4.28, 5.1], "layer_step_in_vacuum_level_eV": 0.82, "layer_magnetic_order": "none", "layer_thickness_between_outermost_nuclei_Å": 3.44, "layer_strain_when_freed_percent": 0.0, "layer_spacing_in_the_crystal_Å": 6.28, "shortest_contact_between_layers_Å": 3.59}, "structure": {"free_layer": {"layer_group_in_its_standard_setting": "p3m1", "cell": {"a": 7.111, "b": 7.111, "gamma": 120.0}, "columns": ["element", "x", "y", "height_Å"], "atoms": [["Nb", 0.2664, 0.1332, -0.03], ["Nb", 0.8668, 0.1332, -0.03], ["Nb", 0.8668, 0.7336, -0.03], ["S", 0.0, 0.0, 1.722], ["I", 0.6667, 0.3333, -1.722], ["Br", 0.0035, 0.5018, 1.376], ["Br", 0.4982, 0.5018, 1.376], ["Br", 0.4982, 0.9965, 1.376], ["Cl", 0.1626, 0.3252, -1.593], ["Cl", 0.1626, 0.8374, -1.593], ["Cl", 0.6748, 0.8374, -1.593]], "relaxed_in": "r²SCAN+rVV10"}, "bulk_crystal": {"cell": {"a": 7.111, "c": 6.285}, "sites": [["Nb", "3d", 0.133, 0.867, 0], ["S", "1a", 0, 0, 0.2793], ["I", "1b", "1/3", "2/3", 0.738], ["Br", "3d", 0.5026, 0.4974, 0.2249], ["Cl", "3d", 0.8373, 0.1627, 0.7525]], "relaxed_in": "r²SCAN+rVV10", "starting_structure": "a calculated one from the Open Quantum Materials Database"}}, "ground_state": {"method": "r²SCAN+rVV10", "program": "dft", "energy_above_hull_meV_per_atom": 0, "magnetic_order": "none"}, "notes_on_the_results": {"notes": ["Where the edges lie is less sure than the gap, since other valleys may come close.", "The layer's gap in HSE06 isn't given, since that is set up only for a layer with a gap of its own whose two faces' vacuum levels differ by under 0.5 eV.", "In the DFT code's r²SCAN+rVV10, with no dipole correction, the layer's gap is 1.10 eV with spin–orbit coupling and 1.10 eV without. Without the dipole correction, the field of the layer's images can move both these results, so neither can be set against the 1.10 eV that it has with that correction.", "The gap with spin–orbit coupling isn't given as a value, since its run lacks a dipole correction.", "The remaining notes are on the crystal's structure and ground state.", "At its size, the gap in r²SCAN+rVV10 is typically 20 to 40% too narrow, by our tests, and can be under half the real one."]}, "run_times": {"this_property": ["r²SCAN+rVV10 single point, 10 runs (11 atoms): from 12 s (16 k-points, cell with vacuum) to 22 s (80 k-points) on 4 vCPUs (Intel Xeon), summing to 3.0 min.", "r²SCAN+rVV10 single point (11 atoms, 80 k-points): 12 s on 16 vCPUs (Intel Xeon).", "r²SCAN+rVV10 relaxation in a fixed cell, 2 runs (11 atoms, 16 k-points, cell with vacuum): 27 s (6 steps) and 28 s (5 steps) on 4 vCPUs (Intel Xeon).", "r²SCAN+rVV10 single point with band energies, 4 runs (11 atoms, 16 k-points, cell with vacuum): from 21 s (bands at 10 k-points) to 33 s (bands at 14 k-points) on 4 vCPUs (Intel Xeon), summing to 1.7 min.", "r²SCAN+rVV10+SOC single point with band energies (11 atoms, 9 k-points, bands at 8 k-points, cell with vacuum): 8 s on 16 vCPUs (AMD EPYC).", "Together these used 28 vCPU-minutes."]}}